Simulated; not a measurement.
{"formula": "AuSb2", "space_group": "P-3m1", "property": "Mössbauer parameters", "of": {"nucleus": "121Sb"}, "method": {"name": "r²SCAN+rVV10", "program": "dft", "known_error": "In our tests its isomer shifts missed 16 measured ones by 0.5 mm/s on average, and its quadrupole couplings missed 83 measured ones of various elements, three of them Sb's, by 10% in the median."}, "notes": ["The parameters are for atoms at rest. Velocities are for the γ ray of 37.13 keV. The coupling is eQVzz, for the ground level's tabulated quadrupole moment Q of −543 mb (Stone, IAEA, INDC(NDS)-0833, 2021).", "The isomer shift is against InSb, from the density at the nucleus by a straight line that is fitted to the measured shifts of 16 sites. In our tests that line put InSb itself at +0.47 mm/s, and not at zero. How well it ranks similar crystals hasn't been tested.", "Spin–orbit coupling is left out, which can move the gradients at and beside Au and Sb. In our tests it moved some heavy elements' by next to nothing, and Bi's in Bi₂Se₃ by over half."], "caution": "The crystal's structure or ground state is in some doubt; see the notes after the results.", "structure": {"cell": {"a": 4.116, "c": 5.006}, "sites": [["Au", "1a", 0, 0, 0], ["Sb", "2d", "1/3", "2/3", 0.2942]], "relaxed_in": "r²SCAN+rVV10", "starting_structure": "a calculated one from the Alexandria database"}, "values": {"sites": {"Sb": {"isomer_shift_mm_per_s": -2.09, "quadrupole_coupling_mm_per_s": -1.26, "Vzz_1e21_V_per_m2": 2.88, "asymmetry": 0, "Vzz_axis": "along c"}}}, "ground_state": {"method": "r²SCAN+rVV10", "program": "dft", "energy_above_hull_meV_per_atom": 33, "magnetic_order": "none"}, "notes_on_the_results": {"notes": ["By Löwdin's projections, Sb's valence shell holds 1.82 s and 3.32 p electrons, of which the p orbital along the axis of Vzz holds 1.07 electrons, and the two across it 1.12 each on average. These counts move charge from anions to cations, so they compare only between sites with like neighbours, and to about 0.03 electron. In our tests an imbalance of under 0.2 electron followed the gradient poorly. In a few test crystals an s electron was worth about −19 mm/s of shift, and a p electron +1.", "The remaining notes are on the crystal's structure and ground state.", "The crystal lies 33 meV per atom above another structure of this formula, a measured one (COD 9016730) in space group Pa-3."]}, "run_times": {"this_property": ["r²SCAN+rVV10 single point with electric field gradients, 2 runs (3 atoms): 5 s (6,174 k-points) and 11 s (13,122 k-points) on 16 vCPUs (AMD EPYC).", "r²SCAN+rVV10 single point (3 atoms, 3,328 k-points): 30 s on 4 vCPUs (Intel Xeon).", "Together these used 6.3 vCPU-minutes."]}}